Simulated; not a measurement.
{"film": "amorphous In₂O₃", "defect": "none", "method": "Plane-wave PAW DFT in VASP 6.6.1, with the potentials In_d, Ga_d_GW, Zn, O and H, at 450 eV, in a periodic amorphous cell of about 72 metal atoms, made self-consistent at the one k-point (¼, ¼, ¼). Each run begins with a rough one in PBEsol, which in a charged cell gives a BRMIX warning, as it starts from neutral atoms. Every run is a single point at a structure that r²SCAN relaxed in our DFT code, in a cell that a learned potential had quenched. r²SCAN and LAK are meta-GGAs, and HSE06 is a screened hybrid. A shift is a core electron's binding energy, as XPS sees it, less its element's mean in the perfect cell. An initial-state shift has no hole, and is that of the depth of r²SCAN's 1s level, for the metals too. A shift with the hole comes from the cost in total energy of taking an electron from one atom's O 1s, In 3d, Ga 2p or Zn 2p shell and out of the cell, while the valence electrons relax, without spin, and the atoms and the other core electrons are held. That cost less the 1s level's depth is set against its mean over eight O, or two atoms of that metal, drawn at random from the perfect cell, and the difference is added to the initial-state shift. So a cell's drawn atoms of one element have the same mean shift in every method, and the methods' agreement on the metals is partly by construction. The crystals were relaxed in r²SCAN in VASP, and then run likewise. In, Ga and Zn count as bonded to O within 2.65, 2.35 and 2.5 Å, and to H within 2.45, 2.2 and 2.25, and H to O within 1.3.", "film's_making": "The film is modelled by 7 cubic, periodic and stoichiometric cells of 180 atoms, with no surface and no hydrogen of their own. A learned potential cooled each from a melt, at 30 K/ps from 1,900 to 700 K, at no pressure. Most compositions were cooled more slowly, but those like this one then tend to crystallise. 5 more of this film's cells were dropped for beginning to crystallise. r²SCAN relaxed the cells to zero pressure, though a cube keeps a shear stress of about 1 GPa, and aged them: it put a vacancy (neutral, and +2) or a proton at each O, or a hydride beside each metal atom, relaxed, undid that and relaxed again, and kept any form that was over 0.04 eV lower with no O–O or metal–metal bond. A wider search can still find lower ones. A sputtered or ALD film isn't made so, and its structure may differ.", "known_errors": "An initial-state shift can have the wrong sign beside a defect: in our first 450 or so defects, r²SCAN's hole added 0.4 to 1.0 eV at a hydroxyl, and took 0.3 to 1.0 eV from a metal with trapped electrons, 0.2 ± 0.1 from a hydride's metal and 0.1 ± 0.2 from an O beside a vacancy. Beside a charged defect that was alone, with no free carriers, the shifts would be roughly 0.2 eV higher for each positive charge and lower for each negative one, which can be 100% of them, and that isn't added. The few drawn atoms leave the zero of the shifts with a hole unsure by about 0.04 eV, or 8% of a shift of 0.5 eV. In five defects' cells, a cutoff of 600 eV or four k-points moved r²SCAN's shifts by at most 0.01 eV, or 2% of their mean size. Between gases, such shifts were within about 5% of those of PySCF with all electrons, though each metal had only two or three gases. No larger cell was tried, and no second code has repeated a film.", "lab_check": "Against hydroxyls' measured O 1s shifts in eight crystalline hydroxides and oxyhydroxides, r²SCAN's were 14% (0.16 eV) off on average, mostly too small, which passes our bar of 25%. LAK's and HSE06's were 12% off. In amorphous InGaZnO₄, ZnGa₂O₄ and ZnAl₂O₄, seven separations of O 1s from a metal's line, less the same in that metal's own oxide, were 92% (0.23 eV) off in r²SCAN, which misses that bar, though the sources themselves scatter by 0.1 to 0.3 eV. The shifts of metal–metal bonds in GaSe and InSe had the right sign and were 33% too small, but are too few for a test. No shift at a vacancy or a hydride was checked.", "series": "XPS shifts: perfect cells of amorphous In₂O₃", "cell": {"name": "cell 7", "atoms": "In72 O108", "side_Å": 13.59, "film's_density_g/cm³": 6.77}, "atoms": [{"line": "In 3d of atom 1", "neighbours": "O at 2.13, 2.13, 2.18, 2.19, 2.20 and 2.29 Å; nearest metal In at 3.08 Å", "initial-state_shift_in_r²SCAN_eV": 0.07, "shift_with_the_hole_eV": {"r²SCAN": 0.06, "LAK": 0.09, "HSE06": 0.04}}, {"line": "In 3d of atom 24", "neighbours": "O at 2.04, 2.04, 2.05 and 2.12 Å; nearest metal In at 3.21 Å", "initial-state_shift_in_r²SCAN_eV": 0.34, "shift_with_the_hole_eV": {"r²SCAN": 0.35, "LAK": 0.32, "HSE06": 0.37}}, {"line": "O 1s of atom 103", "neighbours_(and_how_many_O_each_metal_has)": "In at 2.09 Å (6 O), In at 2.16 Å (5 O), In at 2.19 Å (5 O), In at 2.26 Å (6 O)", "initial-state_shift_in_r²SCAN_eV": 0.24, "shift_with_the_hole_eV": {"r²SCAN": 0.25, "LAK": 0.25, "HSE06": 0.27}}, {"line": "O 1s of atom 112", "neighbours_(and_how_many_O_each_metal_has)": "In at 2.09 Å (5 O), In at 2.15 Å (5 O), In at 2.19 Å (5 O), In at 2.31 Å (6 O)", "initial-state_shift_in_r²SCAN_eV": 0.08, "shift_with_the_hole_eV": {"r²SCAN": 0.07, "LAK": 0.04, "HSE06": 0.08}}, {"line": "O 1s of atom 115", "neighbours_(and_how_many_O_each_metal_has)": "In at 2.09 Å (5 O), In at 2.18 Å (6 O), In at 2.22 Å (6 O), In at 2.27 Å (6 O)", "initial-state_shift_in_r²SCAN_eV": -0.05, "shift_with_the_hole_eV": {"r²SCAN": -0.04, "LAK": -0.03, "HSE06": -0.04}}, {"line": "O 1s of atom 123", "neighbours_(and_how_many_O_each_metal_has)": "In at 2.00 Å (5 O), In at 2.08 Å (6 O), In at 2.11 Å (5 O)", "initial-state_shift_in_r²SCAN_eV": -0.72, "shift_with_the_hole_eV": {"r²SCAN": -0.54, "LAK": -0.55, "HSE06": -0.56}}, {"line": "O 1s of atom 139", "neighbours_(and_how_many_O_each_metal_has)": "In at 2.08 Å (4 O), In at 2.11 Å (5 O), In at 2.17 Å (6 O)", "initial-state_shift_in_r²SCAN_eV": -0.25, "shift_with_the_hole_eV": {"r²SCAN": -0.25, "LAK": -0.24, "HSE06": -0.27}}, {"line": "O 1s of atom 144", "neighbours_(and_how_many_O_each_metal_has)": "In at 2.09 Å (4 O), In at 2.22 Å (6 O), In at 2.24 Å (6 O), In at 2.45 Å (6 O)", "initial-state_shift_in_r²SCAN_eV": 0.22, "shift_with_the_hole_eV": {"r²SCAN": 0.1, "LAK": 0.12, "HSE06": 0.11}}, {"line": "O 1s of atom 153", "neighbours_(and_how_many_O_each_metal_has)": "In at 2.13 Å (6 O), In at 2.19 Å (6 O), In at 2.25 Å (6 O), In at 2.28 Å (6 O)", "initial-state_shift_in_r²SCAN_eV": -0.27, "shift_with_the_hole_eV": {"r²SCAN": -0.31, "LAK": -0.33, "HSE06": -0.32}}, {"line": "O 1s of atom 172", "neighbours_(and_how_many_O_each_metal_has)": "In at 2.12 Å (5 O), In at 2.14 Å (6 O), In at 2.22 Å (5 O), In at 2.28 Å (6 O)", "initial-state_shift_in_r²SCAN_eV": 0.55, "shift_with_the_hole_eV": {"r²SCAN": 0.51, "LAK": 0.53, "HSE06": 0.52}}], "initial-state_shifts_of_all_its_atoms_in_r²SCAN_eV": {"In": {"atoms": 72, "standard_deviation": 0.28, "least": -0.72, "most": 0.5, "mean_by_neighbours,_where_three_or_more_have_them": {"the 6 with 4 O": 0.22, "the 32 with 5 O": 0.05, "the 34 with 6 O": -0.09}}, "O": {"atoms": 108, "standard_deviation": 0.31, "least": -0.78, "most": 0.82, "mean_by_neighbours,_where_three_or_more_have_them": {"the 44 with In3": -0.2, "the 64 with In4": 0.14}}}, "mean_binding_energy_of_O_1s_less_a_metal_line's,_less_the_same_in_its_crystalline_oxide_eV": {"In 3d, against In₂O₃": {"r²SCAN": -0.15, "LAK": -0.14, "HSE06": -0.18}}, "mean_seconds_for_one_hole_on_16_vCPUs,_with_the_last_two_starting_from_r²SCAN's_orbitals": {"the start in PBEsol": 245, "r²SCAN": 367, "LAK": 624, "HSE06": 2358}, "run_times": ["r²SCAN ground state, with core levels and field gradients, in VASP (180 atoms): 506 s on 16 vCPUs (Intel Xeon).", "single points with a core hole in r²SCAN, then LAK, then HSE06, in VASP, 10 runs (180 atoms): 2,797 to 4,794 s each on 16 vCPUs (AMD EPYC, Intel Xeon).", "LAK ground state, with core levels and field gradients, in VASP (180 atoms): 981 s on 16 vCPUs (AMD EPYC).", "HSE06 ground state, with core levels and field gradients, in VASP (180 atoms): 3,080 s on 16 vCPUs (AMD EPYC)."]}